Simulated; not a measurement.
{"formula": "Sc2FeCoGa4", "space_group": "Pm", "property": "Bader charges", "method": {"name": "r²SCAN, with Bader's analysis of the density", "program": "our DFT code", "known_error": "In our tests on over 100 crystals, our DFT code's and VASP's mean charges of an element differed by 0.01 e in the median, and by about 0.3 e at most, in perchlorates, where our DFT code's match a calculation with all the electrons."}, "notes": ["Sites are numbered by element in the order of the structure's list, and are given only where an element's atoms differ by 0.05 e or more.", "A Bader charge is not an oxidation state: in a salt it's usually smaller, and in an alloy it also counts how the atoms share the space.", "Our own script averages the atoms' charges, and gives any maximum of the density on a bond between two like atoms of a non-metal or metalloid to those atoms.", "Electrons between the atoms, as in an electride, count as an atom's unless the density has a maximum there.", "The remaining notes are on the crystal's structure and ground state.", "r²SCAN puts the magnetic metals Cr, Fe and Co too low in energy beside many of their compounds, so one that has been made can seem unstable, most of all where that element is among its competing phases.", "r²SCAN can give a metal moments that are too large, or that the real one lacks, and can choose the wrong order."], "caution": "The crystal's structure or ground state is in some doubt; see the notes after the results.", "values": {"mean_charges_e": {"Sc": 1.54, "Fe": -0.45, "Co": -0.69, "Ga": -0.48}, "charges_of_unlike_sites_e": {"Ga1": -0.45, "Ga2": -0.51}, "mean_basin_volumes_Å3": {"Sc": 11.4, "Fe": 15.7, "Co": 15.8, "Ga": 17.9}}, "structure": {"cell": {"a": 4.129, "b": 6.259, "c": 5.208, "beta": 110.87}, "sites": [["Sc", "1a", 0, 0, 0], ["Sc", "1b", 0.144, 0.5, 0.3103], ["Fe", "1a", 0.2526, 0, 0.5739], ["Co", "1b", 0.9038, 0.5, 0.7519], ["Ga", "2c", 0.4613, 0.3025, 0.8954], ["Ga", "2c", 0.6923, 0.2023, 0.4286]], "relaxed_in": "r²SCAN", "starting_structure": "a calculated one from the Open Quantum Materials Database"}, "ground_state": {"method": "r²SCAN", "program": "our DFT code", "energy_above_hull_meV_per_atom": 90, "magnetic_order": "antiferromagnetic"}, "notes_on_the_results": {"notes": ["The remaining notes are on the crystal's structure and ground state.", "The crystal's relaxation began in space group Amm2 with 8 atoms in the primitive cell, and didn't keep that symmetry.", "Against the structure on which the magnetic orders were first compared, the lowest one's relaxation strains the crystal by up to 3.8% and shifts atoms by up to 0.13 Å."]}, "run_times": {"this_property": ["Our DFT code, r²SCAN single point with Bader charges (16 atoms, 400 k-points, spin-polarised): 1.8 min on 16 vCPUs (AMD EPYC)."]}}